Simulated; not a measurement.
{"formula": "K2NaPmBr6", "space_group": "P2_1/c", "property": "Bader charges", "method": {"name": "r²SCAN+rVV10, with Bader's analysis of the density", "program": "our DFT code", "known_error": "In our tests on ten compounds of lanthanides with 4f in the core, our DFT code's charge on the lanthanide was 0.03 to 0.08 e higher than VASP's, and no other element's differed by more."}, "notes": ["A Bader charge is not an oxidation state: in a salt it's usually smaller, and in an alloy it also counts how the atoms share the space.", "Our own script averages the atoms' charges, and gives any maximum of the density on a bond between two like atoms of a non-metal or metalloid to those atoms.", "The remaining notes are on the crystal's structure and ground state.", "Pm is calculated as trivalent, with its 4f electrons held in the core, so their moment and levels are left out. Its PAW file is pslibrary's, regenerated with an added f projector that was set by agreement with VASP.", "The gap in r²SCAN+rVV10 is usually too narrow, but the 4f levels that are left out, above all Pr's and Tb's, can really lie inside a wide gap, and make the real one narrower still."], "values": {"mean_charges_e": {"K": 0.86, "Na": 0.88, "Pm": 2.04, "Br": -0.77}, "mean_basin_volumes_Å3": {"K": 22.0, "Na": 9.4, "Pm": 18.6, "Br": 42.5}}, "structure": {"cell": {"a": 7.445, "b": 8.078, "c": 13.063, "beta": 123.5}, "sites": [["K", "4e", 0.2125, 0.0897, 0.7475], ["Na", "2a", 0, 0, 0], ["Pm", "2d", 0.5, 0, 0.5], ["Br", "4e", 0.1284, 0.1868, 0.4436], ["Br", "4e", 0.2634, 0.6961, 0.4418], ["Br", "4e", 0.3691, 0.0323, 0.2501]], "relaxed_in": "r²SCAN+rVV10", "starting_structure": "a calculated one from the Alexandria database"}, "ground_state": {"method": "r²SCAN+rVV10", "program": "our DFT code", "energy_above_hull_meV_per_atom": 30, "magnetic_order_without_4f_moments": "none"}, "run_times": {"this_property": ["Our DFT code, r²SCAN+rVV10 single point with Bader charges (20 atoms, 60 k-points): 15 s on 16 vCPUs (AMD EPYC)."]}}